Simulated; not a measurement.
{"formula": "YAu6Sn", "space_group": "C2/m", "property": "Bader charges", "method": {"name": "r²SCAN, with Bader's analysis of the density", "program": "our DFT code", "known_error": "In our tests on over 100 crystals, our DFT code's and VASP's mean charges of an element differed by 0.01 e in the median, and by about 0.3 e at most, in perchlorates, where our DFT code's match a calculation with all the electrons."}, "notes": ["Sites are numbered by element in the order of the structure's list, and are given only where an element's atoms differ by 0.05 e or more.", "A Bader charge is not an oxidation state: in a salt it's usually smaller, and in an alloy it also counts how the atoms share the space.", "Our own script averages the atoms' charges, and gives any maximum of the density on a bond between two like atoms of a non-metal or metalloid to those atoms.", "Electrons between the atoms, as in an electride, count as an atom's unless the density has a maximum there.", "The values leave out spin–orbit coupling."], "structure": {"cell": {"a": 9.352, "b": 4.458, "c": 8.291, "beta": 116.43}, "sites": [["Y", "2a", 0, 0, 0], ["Au", "4i", 0.2497, 0, 0.383], ["Au", "4i", 0.2581, 0, 0.8676], ["Au", "4i", 0.4871, 0, 0.2437], ["Sn", "2c", 0, 0, 0.5]], "relaxed_in": "r²SCAN", "starting_structure": "a calculated one from the Alexandria database"}, "values": {"mean_charges_e": {"Y": 1.85, "Au": -0.44, "Sn": 0.79}, "charges_of_unlike_sites_e": {"Au1": -0.38, "Au2": -0.51, "Au3": -0.43}, "mean_basin_volumes_Å3": {"Y": 13.7, "Au": 20.6, "Sn": 17.6}}, "ground_state": {"method": "r²SCAN", "program": "our DFT code", "energy_above_hull_meV_per_atom": 51, "magnetic_order": "none"}, "run_times": {"this_property": ["Our DFT code, r²SCAN single point with Bader charges (8 atoms, 576 k-points): 18 s on 16 vCPUs (AMD EPYC)."]}}